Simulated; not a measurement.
{"material": "amorphous Al₀.₉Y₀.₁O₀.₉₁N₀.₃₉ on GaN", "family": "amorphous insulators on GaN and silicon carbide", "design": {"channel": "GaN", "host": "Al", "guest": "Y", "share": 0.1, "nitrogen": 0.3}, "what": "one cell of amorphous Al₀.₉Y₀.₁O₀.₉₁N₀.₃₉", "formula": "Al50Y6N22O51", "method": "Quenched from the melt with the learned potential PET-MAD, which also gave the vibrations, and relaxed with its cell in r²SCAN (our DFT code). The gap with vibrations is from one snapshot, so its difference from the gap at rest is noisy. A gap is at Γ. It passes over one filled level for every 20 anions, and up to as many empty ones that are spread over fewer than ten atoms. Our DFT code is version 0.2.0, and VASP is version 6.6.1, in our patched build r10. PET-MAD gives forces in two ways, as the gradient of its energy and by a quicker direct prediction, which needn't agree with it. This cell was quenched with the gradient, and the glasses in the method's own check against measurements with the direct forces. The optical permittivity is from r²SCAN in VASP.", "check_against_measurements": {"summary": "Barriers for holes were compared with 18 photoemission values from three groups, mostly of simple oxides on GaN. A change of insulator within one group's values was 0.63 eV off, against 1.03 eV for predicting no change, but among the metal oxides alone it was hardly better than predicting no change. Barriers for electrons failed the same check (1.6 eV off, no better than no change), and oxynitrides, the interface's own dipole and the other properties are unchecked.", "properties": {"barrier for holes": {"bar": "missed, with an error in a change of 0.63 eV, where 0.5 was allowed and predicting no change gives 1.03", "least_change_taken_as_resolved": "0.65 eV"}}, "failed": {"barrier for electrons": "an error in a change of 1.63 eV, against a bar of 0.50 and 1.60 for predicting no change"}}, "known_limit": "Against 12 measured cases on GaN and SiC, ten of this method's conduction edges were within about 0.8 eV, as often high as low. MgO's was about 3 eV too low, and that of an oxide of Al and Ti 1.5 eV too high. So a change in the barrier for electrons between insulators was no better than predicting none.", "caveats": ["By our own rule, a cell is partly crystallised if its cations' strongest Bragg peak is over half a perfect crystal's. Glassy ones have 0.15 to 0.4 of it, and some lie between.", "The hybrid's gaps of these glasses can miss those of real films by about 2 eV either way. Silica's is 9.9 eV against a measured 8.9 (Afanas'ev and Stesmans, 2000), and MgO's barriers on GaN are 2.3 eV for holes and 0.1 for electrons, against a measured 1.2 and 2.8 (Supardan and colleagues, 2019)."], "quench_ps": 13.8, "partly_crystallised": false, "density_g_cm3": 3.405, "optical_permittivity_zz": 3.439, "gap_ev": {"r2scan": 3.414, "hse06": 4.26, "dielectric_dependent_pbe0": 5.347, "dielectric_dependent_pbe0_with_vibrations": 5.142}, "cations": {"Al": {"anions_around": 4.34, "median_bond_angstrom": 1.841}, "Y": {"anions_around": 7.333, "median_bond_angstrom": 2.417}}, "largest_force_left_ev_angstrom": 0.02, "structure_from_learned_potential": {"lattice_angstrom": [[11.385, 0.0, 0.0], [0.0, 11.385, 0.0], [0.0, 0.0, 11.385]], "sites_fractional": [["O", 0.3297, 0.8293, 0.7628], ["Al", 0.8994, 0.4961, 0.0114], ["O", 0.89, 0.3314, 0.3188], ["Al", 0.8644, 0.3583, 0.761], ["O", 0.8347, 0.1943, 0.5211], ["O", 0.2112, 0.0356, 0.6213], ["O", 0.3154, 0.0427, 0.1888], ["O", 0.6002, 0.8057, 0.5941], ["Al", 0.3651, 0.6397, 0.2564], ["Al", 0.8077, 0.0579, 0.0555], ["O", 0.5011, 0.4383, 0.724], ["O", 0.2083, 0.2479, 0.3174], ["N", 0.503, 0.6105, 0.164], ["O", 0.3991, 0.6678, 0.9273], ["Al", 0.3523, 0.3641, 0.8606], ["O", 0.2376, 0.0293, 0.406], ["Al", 0.4851, 0.566, 0.0097], ["O", 0.8287, 0.514, 0.1557], ["Al", 0.3934, 0.8535, 0.9031], ["Al", 0.4215, 0.3394, 0.6197], ["Al", 0.7651, 0.2764, 0.213], ["Al", 0.2942, 0.8904, 0.1551], ["Al", 0.7375, 0.8213, 0.6767], ["Al", 0.6541, 0.5191, 0.1602], ["Al", 0.4825, 0.4699, 0.3825], ["Al", 0.0993, 0.039, 0.5006], ["N", 0.8568, 0.7611, 0.5576], ["Al", 0.0194, 0.9157, 0.3237], ["Al", 0.0115, 0.7175, 0.8887], ["Al", 0.5374, 0.2378, 0.3702], ["O", 0.6785, 0.7548, 0.3463], ["N", 0.2941, 0.2623, 0.5573], ["O", 0.259, 0.4605, 0.776], ["O", 0.7495, 0.7631, 0.0636], ["Al", 0.225, 0.6125, 0.7279], ["O", 0.6174, 0.2838, 0.9261], ["O", 0.7, 0.037, 0.9389], ["O", 0.0583, 0.0714, 0.8182], ["N", 0.6857, 0.1972, 0.3251], ["Al", 0.8723, 0.8408, 0.1177], ["Al", 0.8135, 0.8138, 0.4019], ["N", 0.0971, 0.6259, 0.5981], ["N", 0.0339, 0.3745, 0.7513], ["O", 0.4555, 0.0011, 0.8543], ["Al", 0.5891, 0.3098, 0.7748], ["Al", 0.3181, 0.335, 0.247], ["Al", 0.3353, 0.1125, 0.5069], ["Al", 0.1178, 0.58, 0.4317], ["O", 0.6768, 0.5721, 0.549], ["Al", 0.8236, 0.0407, 0.5555], ["O", 0.2293, 0.3763, 0.133], ["O", 0.4359, 0.4119, 0.9877], ["O", 0.3742, 0.8088, 0.2652], ["O", 0.8285, 0.4095, 0.9082], ["Y", 0.5426, 0.9206, 0.4612], ["N", 0.4684, 0.6288, 0.4184], ["Y", 0.162, 0.213, 0.7271], ["O", 0.5581, 0.9804, 0.2631], ["O", 0.3517, 0.6299, 0.6425], ["Y", 0.5895, 0.8013, 0.1704], ["Al", 0.8292, 0.604, 0.5534], ["O", 0.656, 0.3652, 0.1342], ["Al", 0.7374, 0.676, 0.9328], ["Al", 0.5516, 0.0166, 0.9742], ["Al", 0.7364, 0.0894, 0.795], ["O", 0.505, 0.8773, 0.0207], ["N", 0.9247, 0.7996, 0.2716], ["O", 0.8815, 0.4751, 0.6212], ["N", 0.7944, 0.9756, 0.7053], ["Al", 0.4687, 0.1034, 0.7426], ["O", 0.4292, 0.0248, 0.6127], ["O", 0.718, 0.3545, 0.697], ["O", 0.34, 0.4719, 0.3149], ["O", 0.7649, 0.9669, 0.1751], ["N", 0.048, 0.4363, 0.027], ["N", 0.4086, 0.2469, 0.7655], ["O", 0.0681, 0.2068, 0.5153], ["O", 0.0919, 0.8631, 0.4699], ["Al", 0.1437, 0.5044, 0.1431], ["O", 0.8886, 0.6261, 0.9256], ["N", 0.1459, 0.6252, 0.8731], ["N", 0.5237, 0.3511, 0.4865], ["Al", 0.1207, 0.4513, 0.8706], ["Al", 0.7057, 0.0404, 0.2994], ["O", 0.4566, 0.1091, 0.4066], ["O", 0.9205, 0.9609, 0.0219], ["Al", 0.4567, 0.0983, 0.2158], ["O", 0.0152, 0.7683, 0.0468], ["O", 0.5164, 0.1297, 0.0697], ["N", 0.0118, 0.823, 0.7662], ["N", 0.0185, 0.0734, 0.3418], ["Al", 0.237, 0.8549, 0.3825], ["Al", 0.3131, 0.9191, 0.6463], ["Al", 0.909, 0.488, 0.2882], ["O", 0.6433, 0.5638, 0.9948], ["Al", 0.0361, 0.4724, 0.6239], ["O", 0.6384, 0.4954, 0.3252], ["Al", 0.2492, 0.6925, 0.9846], ["Al", 0.6268, 0.6288, 0.4125], ["Al", 0.0865, 0.7413, 0.1834], ["N", 0.829, 0.2084, 0.0868], ["N", 0.7487, 0.9638, 0.4349], ["N", 0.6893, 0.7217, 0.7927], ["Al", 0.1318, 0.2887, 0.0479], ["Al", 0.9617, 0.9721, 0.7405], ["O", 0.1062, 0.433, 0.4826], ["N", 0.2616, 0.858, 0.0005], ["Al", 0.1712, 0.0993, 0.2575], ["N", 0.2224, 0.6434, 0.1409], ["N", 0.1529, 0.8809, 0.2384], ["Y", 0.7293, 0.3648, 0.5057], ["Y", 0.1014, 0.9852, 0.9817], ["O", 0.3384, 0.8412, 0.509], ["Al", 0.7709, 0.2764, 0.9578], ["Al", 0.1785, 0.2988, 0.4606], ["O", 0.8619, 0.5588, 0.4107], ["O", 0.2088, 0.2981, 0.911], ["Y", 0.5512, 0.6321, 0.6935], ["Al", 0.3507, 0.6835, 0.5027], ["O", 0.8324, 0.2062, 0.8272], ["O", 0.234, 0.6771, 0.3933], ["Al", 0.5315, 0.2923, 0.0679], ["Al", 0.944, 0.2026, 0.4094], ["Al", 0.0156, 0.7735, 0.6082], ["O", 0.123, 0.1446, 0.1039], ["N", 0.4568, 0.2668, 0.2282], ["O", 0.0585, 0.5429, 0.2781], ["O", 0.9753, 0.0093, 0.5883], ["O", 0.6131, 0.151, 0.7265]]}, "structure_after_r2scan": {"lattice_angstrom": [[11.479, 0.142, 0.144], [0.142, 11.399, 0.018], [0.144, 0.018, 11.208]], "sites_fractional": [["O", 0.3669, 0.8273, 0.756], ["Al", 0.9, 0.4936, 0.0108], ["O", 0.8887, 0.3303, 0.3212], ["Al", 0.8596, 0.3594, 0.7595], ["O", 0.8338, 0.1928, 0.5234], ["O", 0.2139, 0.0311, 0.6241], ["O", 0.3188, 0.0437, 0.1872], ["O", 0.6009, 0.8117, 0.6012], ["Al", 0.3598, 0.6401, 0.2545], ["Al", 0.8089, 0.0586, 0.0531], ["O", 0.488, 0.4424, 0.7389], ["O", 0.209, 0.2464, 0.3172], ["N", 0.5004, 0.6035, 0.1665], ["O", 0.4057, 0.6606, 0.9224], ["Al", 0.362, 0.3745, 0.8507], ["O", 0.2381, 0.029, 0.4056], ["Al", 0.4884, 0.5612, 0.0099], ["O", 0.8271, 0.5104, 0.1571], ["Al", 0.4008, 0.8624, 0.9023], ["Al", 0.4132, 0.3425, 0.6196], ["Al", 0.7657, 0.2758, 0.2144], ["Al", 0.2982, 0.8939, 0.1479], ["Al", 0.7383, 0.822, 0.6802], ["Al", 0.6546, 0.5151, 0.1606], ["Al", 0.4802, 0.4734, 0.3788], ["Al", 0.1008, 0.0378, 0.5037], ["N", 0.8563, 0.7577, 0.5591], ["Al", 0.0201, 0.9184, 0.3239], ["Al", 0.0153, 0.7152, 0.8883], ["Al", 0.5349, 0.2412, 0.3715], ["O", 0.6798, 0.7533, 0.3489], ["N", 0.2919, 0.2601, 0.5578], ["O", 0.254, 0.4512, 0.7591], ["O", 0.7507, 0.7626, 0.0677], ["Al", 0.2153, 0.6018, 0.7168], ["O", 0.6158, 0.2815, 0.9253], ["O", 0.6997, 0.0384, 0.9414], ["O", 0.0585, 0.0696, 0.8196], ["N", 0.6832, 0.1977, 0.3275], ["Al", 0.8716, 0.8417, 0.1173], ["Al", 0.8144, 0.8107, 0.4018], ["N", 0.0935, 0.6208, 0.594], ["N", 0.0304, 0.3736, 0.7531], ["O", 0.4591, 0.0086, 0.8575], ["Al", 0.5846, 0.3091, 0.7729], ["Al", 0.3161, 0.339, 0.2502], ["Al", 0.3338, 0.1109, 0.5058], ["Al", 0.1248, 0.5757, 0.4285], ["O", 0.6678, 0.5756, 0.5581], ["Al", 0.8244, 0.039, 0.5574], ["O", 0.2293, 0.3796, 0.1349], ["O", 0.4354, 0.4121, 0.9886], ["O", 0.3725, 0.8087, 0.2592], ["O", 0.8251, 0.4112, 0.9097], ["Y", 0.5461, 0.9178, 0.4626], ["N", 0.4702, 0.6323, 0.4135], ["Y", 0.162, 0.2135, 0.7304], ["O", 0.5618, 0.9779, 0.2626], ["O", 0.3431, 0.6295, 0.6386], ["Y", 0.585, 0.7943, 0.1738], ["Al", 0.8191, 0.6029, 0.5592], ["O", 0.6568, 0.3622, 0.1308], ["Al", 0.7409, 0.6751, 0.9351], ["Al", 0.553, 0.0188, 0.9782], ["Al", 0.7369, 0.092, 0.7954], ["O", 0.5039, 0.8796, 0.0242], ["N", 0.9309, 0.8007, 0.2714], ["O", 0.8772, 0.4743, 0.6249], ["N", 0.7968, 0.9727, 0.71], ["Al", 0.474, 0.1038, 0.7379], ["O", 0.4312, 0.0255, 0.6092], ["O", 0.7122, 0.3577, 0.6975], ["O", 0.3331, 0.4746, 0.3232], ["O", 0.7721, 0.9689, 0.1768], ["N", 0.0483, 0.4362, 0.0285], ["N", 0.4128, 0.2471, 0.7614], ["O", 0.0678, 0.2048, 0.5201], ["O", 0.0936, 0.8627, 0.468], ["Al", 0.1417, 0.5079, 0.1412], ["O", 0.8926, 0.6253, 0.9254], ["N", 0.151, 0.6205, 0.871], ["N", 0.5184, 0.3552, 0.4887], ["Al", 0.1217, 0.4461, 0.8689], ["Al", 0.7058, 0.0402, 0.3011], ["O", 0.4539, 0.1111, 0.4005], ["O", 0.918, 0.9578, 0.0121], ["Al", 0.456, 0.0995, 0.2223], ["O", 0.017, 0.7695, 0.0444], ["O", 0.5159, 0.1314, 0.0739], ["N", 0.0165, 0.8198, 0.7636], ["N", 0.0213, 0.0751, 0.343], ["Al", 0.2387, 0.8579, 0.3784], ["Al", 0.3206, 0.9177, 0.6457], ["Al", 0.9071, 0.4871, 0.2908], ["O", 0.6465, 0.5649, 0.9977], ["Al", 0.0305, 0.4697, 0.6223], ["O", 0.638, 0.4912, 0.3264], ["Al", 0.2553, 0.6913, 0.9769], ["Al", 0.628, 0.6255, 0.415], ["Al", 0.0884, 0.7476, 0.1806], ["N", 0.8312, 0.2072, 0.0859], ["N", 0.7506, 0.9622, 0.437], ["N", 0.6893, 0.7215, 0.7957], ["Al", 0.1366, 0.2912, 0.0502], ["Al", 0.9629, 0.9701, 0.7443], ["O", 0.1021, 0.4297, 0.4794], ["N", 0.2644, 0.8575, 0.9926], ["Al", 0.1727, 0.0996, 0.257], ["N", 0.2215, 0.6446, 0.1377], ["N", 0.1545, 0.8863, 0.2325], ["Y", 0.7245, 0.3653, 0.504], ["Y", 0.0996, 0.9854, 0.9855], ["O", 0.3391, 0.8419, 0.5053], ["Al", 0.7664, 0.2796, 0.9605], ["Al", 0.176, 0.2956, 0.4626], ["O", 0.8451, 0.5558, 0.4116], ["O", 0.2127, 0.3033, 0.9102], ["Y", 0.5381, 0.6484, 0.7099], ["Al", 0.3509, 0.6853, 0.4991], ["O", 0.8294, 0.2081, 0.8252], ["O", 0.2356, 0.6784, 0.3898], ["Al", 0.529, 0.2928, 0.0696], ["Al", 0.9458, 0.2029, 0.4126], ["Al", 0.0136, 0.7708, 0.6055], ["O", 0.1263, 0.1466, 0.1036], ["N", 0.4562, 0.2725, 0.23], ["O", 0.0555, 0.5422, 0.2806], ["O", 0.9755, 0.0079, 0.5897], ["O", 0.6167, 0.1498, 0.7204]]}, "run_times": ["r²SCAN and HSE06 on the channel's crystal in our DFT code (4 atoms): 11 s on 16 vCPUs (Intel Xeon).", "melt and quench of the insulator on the channel with PET-MAD, 10 runs (314 atoms): 881 to 1,999 s each on 16 vCPUs (AMD EPYC, Intel Xeon).", "r²SCAN relaxation of the stack in our DFT code, 10 runs (404 atoms): 421 to 1,087 s each on 16 vCPUs (Intel Xeon).", "melt, quench and vibrations of the glass with PET-MAD, on its energy's gradient, 6 runs (129 atoms): 4,105 to 6,930 s each on 4 vCPUs (AMD EPYC).", "r²SCAN relaxation of the glass in our DFT code, 6 runs (129 atoms): 96 to 263 s each on 16 vCPUs (AMD EPYC, Intel Xeon).", "levels of the glass in our DFT code, once with HSE06 and twice with dielectric-dependent PBE0, 6 runs (129 atoms): 146 to 419 s each on 16 vCPUs (AMD EPYC, Intel Xeon)."]}